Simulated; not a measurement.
{"formula": "Ag3OF", "space_group": "P2_1/c", "property": "refractive index and optical absorption", "method": {"name": "r²SCAN by independent particles, moved to HSE06's gap, without excitons, local fields, phonons or spin–orbit coupling", "program": "dft", "known_error": "In our tests on 54 crystals with direct gaps over 1.2 eV, it missed the refractive index measured below the gap by 3% on average, while Abbe numbers were about a quarter too high, and absorption near the edge was often only half the measured."}, "notes": ["The onsets share the error of HSE06's gap. In our tests on 80 compounds of Cu or Ag, HSE06 missed the measured gap by 0.35 eV on average, and was usually too narrow.", "The remaining notes are on the crystal's structure and ground state.", "r²SCAN puts Cu's and Ag's filled d levels too high, so such a compound's gap is typically 0.8 to 1.5 eV too narrow, and can close."], "caution": "Some of these results are doubtful; see the notes after them.", "values": {"refractive_index_at_long_wavelengths": 2.9, "electronic_permittivity": 8.41, "refractive_index_at_589_nm": 3.24, "refractive_index_at_589_nm_by_polarisation": {"along b": 2.79, "at 40° from a": 3.12, "at 18° from c": 3.75}, "birefringence_at_long_wavelengths": 0.469, "birefringence_at_589_nm": 0.963, "abbe_number": null, "onset_of_direct_absorption_at_1_per_μm_eV": 1.16, "onset_above_band_gap_eV": 0.24, "onset_of_direct_absorption_at_10_per_μm_eV": 1.56, "direct_absorption_at_589_nm_per_μm": 20, "efficiency_of_an_ideal_solar_cell_0.5_μm_thick_by_direct_absorption_percent": 24.5}, "structure": {"cell": {"a": 5.654, "b": 5.615, "c": 10.203, "beta": 112.08}, "sites": [["Ag", "4e", 0.041, 0.0086, 0.2608], ["Ag", "4e", 0.2001, 0.1555, 0.0107], ["Ag", "4e", 0.3229, 0.6722, 0.1404], ["O", "4e", 0.2563, 0.2117, 0.7279], ["F", "4e", 0.3824, 0.7513, 0.9375]], "relaxed_in": "r²SCAN", "starting_structure": "a calculated one from the Alexandria database"}, "ground_state": {"method": "r²SCAN", "program": "dft", "energy_above_hull_meV_per_atom": 64, "magnetic_order": "none"}, "notes_on_the_results": {"notes": ["Every transition is moved up by 0.67 eV, which makes the least direct gap 1.12 eV, as in HSE06. The band gap in HSE06 is 0.93 eV, and without phonons nothing is absorbed between the two.", "The transition across r²SCAN's least direct gap, at Γ, is forbidden or nearly so: its Kane energy 2|p|²/m is under 0.01 eV. The first transition at that point whose mean Kane energy is 1 eV or more lies 1.65 eV higher.", "Some polarisation reaches 1 per μm at 1.14 eV, and at 1.47 eV all of them do, a spread of 0.33 eV. The first polarisation lies along b and the last at 35° from c, 90° apart.", "Up to 8 eV, the mean ε₂, smoothed by 0.1 eV, has a peak of 8.8 at 2.8 eV.", "Light of 589 nm lies above the direct gap, so the index there is the real part of a complex one, which we haven't tested and which can change fast with the wavelength. The mean index doesn't rise from 656 nm to 486, where it is 3.21 and 3.08, so it has no Abbe number.", "Sunlight (AM1.5G) offers 51.8 mA/cm² above the band gap of 0.93 eV, of which a film 500 nm thick on a mirror, with no reflection at its front, absorbs 41.9 by direct transitions. With only the radiative loss of a perfect absorber with that gap, a film's efficiency would be 24.5%. That is as uncertain as the absorption near the edge.", "The shift exceeds the gap that it corrects, so the strength of the absorption near the edge is uncertain."]}, "run_times": {"this_property": ["HSE06 single point with band energies (20 atoms, 48 k-points, bands at 4 k-points): 36 s on 16 vCPUs (AMD EPYC).", "HSE06 single point (20 atoms, 48 k-points): 63 s on 16 vCPUs (Intel Xeon).", "r²SCAN single point with independent-particle optics (20 atoms, 120 k-points, 60-point k-mesh for the optics, 203 bands, k·p interpolation between the k-points): 23 s on 16 vCPUs (Intel Xeon).", "r²SCAN single point with independent-particle optics (20 atoms, 120 k-points, 1 k-point for the optics, 24 empty bands): 25 s on 16 vCPUs (Intel Xeon).", "Together these used 39 vCPU-minutes."]}}